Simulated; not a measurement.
{"formula": "Ba5CrN5", "space_group": "C2/m", "property": "effective masses", "method": {"name": "r²SCAN+rVV10 without spin–orbit coupling or phonons, as the bare bands' conductivity masses, averaged over each edge's carriers at 300 K", "program": "The DFT code and BoltzTraP2 26.3.1", "known_error": "We have no test on the edges of a gap that may lie between d levels, whose masses depend strongly on the functional."}, "notes": ["A carrier's mass is the harmonic mean over directions.", "The distance to the next band is the least at one k-point, among the states within 0.1 eV of the edge.", "Coordinates of k are in the reciprocal axes of the conventional cell."], "caution": "Some of these results are doubtful; see the notes after them.", "values": {"electron_mass_mₑ": 1.5, "electron_masses_by_direction_mₑ": {"at 31° from the normal to the ab plane": 1.1, "at 31° from a": 1.6, "along b": 2.1}, "electron_density_of_states_mass_mₑ": 2.1, "effective_density_of_conduction_states_at_300_K_per_cm3": 7.4e+19, "conduction_bottom_at": "near k = (0, 0.76, 0)", "distance_to_the_next_conduction_band_eV": 0.37, "hole_mass_mₑ": 1.5, "hole_masses_by_direction_mₑ": {"at 2° from a": 0.87, "along b": 1.8, "at 2° from the normal to the ab plane": 4.2}, "hole_density_of_states_mass_mₑ": 3.7, "effective_density_of_valence_states_at_300_K_per_cm3": 1.8e+20, "valence_top_at": "zone-boundary point k = (0.5, 0.5, −0.5)", "distance_to_the_next_valence_band_eV": 0.82}, "structure": {"cell": {"a": 10.525, "b": 11.675, "c": 9.371, "beta": 111.11}, "sites": [["Ba", "4i", 0.0758, 0, 0.2017], ["Ba", "4i", 0.3364, 0, 0.0064], ["Ba", "4i", 0.3873, 0, 0.6157], ["Ba", "8j", 0.1704, 0.2648, 0.7563], ["Cr", "4g", 0, 0.2425, 0], ["N", "4i", 0.3496, 0, 0.311], ["N", "8j", 0.0588, 0.3282, 0.1621], ["N", "8j", 0.1299, 0.1535, 0.9922]], "relaxed_in": "r²SCAN+rVV10", "starting_structure": "a calculated one from the Materials Project"}, "ground_state": {"method": "r²SCAN+rVV10", "program": "dft", "energy_above_hull_meV_per_atom": 0, "magnetic_order": "none"}, "notes_on_the_results": {"notes": ["The gap of these bands, 0.21 eV, is well under HSE06's with spin–orbit coupling, 0.46, but HSE06 can overstate the gaps of such compounds, so either may be the nearer.", "The remaining notes are on the crystal's structure and ground state.", "In r²SCAN+rVV10, a gap as narrow as this crystal's is often half the real one, or less."]}, "run_times": {"this_property": ["r²SCAN+rVV10 single point with band energies, 7 runs (22 atoms, 45 k-points): from 15 s (bands at 33 k-points) to 83 s (bands at 320 k-points) on 16 vCPUs, summing to 5.4 min.", "BoltzTraP2, band interpolation and Boltzmann transport (22 atoms, 3 bands, 666 irreducible k-points): 11 s on 4 vCPUs (AMD EPYC).", "Together these used 87 vCPU-minutes."]}}